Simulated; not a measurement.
{"formula": "SrYPd10", "space_group": "Pmmm", "property": "orbital make-up of the electronic states", "method": {"name": "r²SCAN, with Löwdin's projections of the states", "program": "our DFT code", "known_error": "In our tests on 61 crystals, our DFT code and VASP agreed within 0.05 eV on a centre and 1 point on a share nine times in ten, but another choice of orbitals often changes a share by 10 to 60% of itself, and typically moves a centre by 0.1 eV, or by 0.3 for an early metal's d and 0.7 for a metal's p."}, "notes": ["Our DFT code projects the states on free atoms' orbitals, made orthogonal by Löwdin's method, and our own script averages over energy, so counts and shares are approximate.", "A shell's centre is the mean energy of the middle 80% of its filled states, over all its element's atoms, and its marks are the means around their 10% and 90% points. Its count includes its share of the bonds, so a formally empty shell has one too.", "Energies are from the Fermi level, and states are counted down to −12 eV, or −17 for Y 4d. A shell may have gaps between its marks, so its centre is a mean and needn't be a level. Weight in a distant band can pull a mark far out, and the centre too.", "Densities of states are of both spins, and are converged to about 5%, except beside narrow peaks and in dips. Those at the Fermi level are averaged over about 0.1 eV, so beside a steep edge they take in its tail.", "The rest of the states lies in shells that aren't named, such as most elements' outer s, or in no orbital, as between the atoms. Most metals' empty p shells aren't projected on, so their neighbours' counts and shares take in part of that weight.", "The empty d shell of Sr is projected on for the shares, and not for the counts.", "The d shells of Sr and Y are wide enough to take in part of the neighbours' states, so their weight in the filled states and at the Fermi level can be too high."], "values": {"filled_shells": {"Y 4d": {"electrons_per_atom": 1.7, "centre_eV": -2.63, "lower_mark_eV": -4.5, "upper_mark_eV": -0.7}, "Pd 4d": {"electrons_per_atom": 9.3, "centre_eV": -2.6, "lower_mark_eV": -4.5, "upper_mark_eV": -0.8}}, "states_at_the_fermi_level_per_eV_per_atom": 0.95, "mean_states_per_eV_per_atom_in_ranges_from_the_fermi_level": {"−1.5 to 0 eV": 1.58, "−0.3 to 0 eV": 0.87, "0 to 0.3 eV": 0.73, "0 to 1.5 eV": 0.38}, "shares_at_the_fermi_level_percent": {"Pd 4d": 87, "Y 4d": 2, "Sr 4d": 1, "the rest": 10}, "states_at_the_fermi_level_per_eV_per_atom_of_its_element": {"Sr 4d": 0.17, "Y 4d": 0.23, "Pd 4d": 0.99}}, "structure": {"cell": {"a": 4.446, "b": 5.315, "c": 9.212}, "sites": [["Sr", "1a", 0, 0, 0], ["Y", "1g", 0, 0.5, 0.5], ["Pd", "1d", 0.5, 0, 0.5], ["Pd", "1f", 0.5, 0.5, 0], ["Pd", "2q", 0, 0, 0.341], ["Pd", "2r", 0, 0.5, 0.1787], ["Pd", "4v", 0.5, 0.2519, 0.2547]], "relaxed_in": "r²SCAN", "starting_structure": "a calculated one from the Alexandria database"}, "ground_state": {"method": "r²SCAN", "program": "our DFT code", "energy_above_hull_meV_per_atom": 34, "magnetic_order": "none"}, "notes_on_the_results": {"notes": ["Within 1.5 eV of the Fermi level the density of states, per eV and atom and averaged over about 0.1 eV, is highest (3.16) at −1.35 eV. Within 1.5 eV of the Fermi level it is lowest (0.25) at +1.25 eV."]}, "run_times": {"this_property": ["Our DFT code, r²SCAN single point with density of states, 2 runs (12 atoms, 224 k-points, 1,365-point k-mesh for the density of states): 66 to 74 s each on 16 vCPUs (Intel Xeon).", "Of these, the runs added for the analysis of the shells (methods run: r²SCAN) used 18 vCPU-minutes.", "Of these, the runs added for the analysis of the Fermi level (methods run: r²SCAN) used 20 vCPU-minutes.", "A calculation may also rest on runs that weren't added for it."]}}